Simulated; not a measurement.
{"formula": "Pd7Se4", "space_group": "P2_12_12", "property": "orbital make-up of the electronic states", "method": {"name": "r²SCAN, with Löwdin's projections of the states", "program": "our DFT code", "known_error": "In our tests on 61 crystals, our DFT code and VASP agreed within 0.05 eV on a centre and 1 point on a share nine times in ten, but another choice of orbitals often changes a share by 10 to 60% of itself, and typically moves a centre by 0.1 eV, or by 0.3 for an early metal's d and 0.7 for a metal's p."}, "notes": ["Our DFT code projects the states on free atoms' orbitals, made orthogonal by Löwdin's method, and our own script averages over energy, so counts and shares are approximate.", "A shell's centre is the mean energy of the middle 80% of its filled states, over all its element's atoms, and its marks are the means around their 10% and 90% points. Its count includes its share of the bonds, so a formally empty shell has one too.", "Energies are from the Fermi level, and states are counted down to −12 eV, or −17 for Se 4p. A shell may have gaps between its marks, so its centre is a mean and needn't be a level. Weight in a distant band can pull a mark far out, and the centre too.", "Densities of states are of both spins, and are converged to about 5%, except beside narrow peaks and in dips. Those at the Fermi level are averaged over about 0.1 eV, so beside a steep edge they take in its tail.", "The rest of the states lies in shells that aren't named, such as most elements' outer s, or in no orbital, as between the atoms. Most metals' empty p shells aren't projected on, so their neighbours' counts and shares take in part of that weight.", "These states are calculated without spin–orbit coupling, which would split Se 4p."], "values": {"filled_shells": {"Pd 4d": {"electrons_per_atom": 9.2, "centre_eV": -2.71, "lower_mark_eV": -4.9, "upper_mark_eV": -1.1}, "Se 4p": {"electrons_per_atom": 4.3, "centre_eV": -4.44, "lower_mark_eV": -6.4, "upper_mark_eV": -0.9}}, "states_at_the_fermi_level_per_eV_per_atom": 0.44, "mean_states_per_eV_per_atom_in_ranges_from_the_fermi_level": {"−1.5 to 0 eV": 0.94, "−0.3 to 0 eV": 0.51, "0 to 0.3 eV": 0.39, "0 to 1.5 eV": 0.41}, "shares_at_the_fermi_level_percent": {"Pd 4d": 56, "Se 4p": 32, "the rest": 12}, "states_at_the_fermi_level_per_eV_per_atom_of_its_element": {"Pd 4d": 0.39, "Se 4p": 0.39}}, "structure": {"cell": {"a": 7.039, "b": 10.358, "c": 5.302}, "sites": [["Pd", "2a", 0, 0, 0.1771], ["Pd", "4c", 0.0865, 0.2263, 0.4935], ["Pd", "4c", 0.1258, 0.6328, 0.8379], ["Pd", "4c", 0.1888, 0.4173, 0.1482], ["Se", "2a", 0, 0, 0.6716], ["Se", "2b", 0, 0.5, 0.5], ["Se", "4c", 0.1746, 0.7803, 0.1843]], "relaxed_in": "r²SCAN", "starting_structure": "a calculated one from the Materials Project"}, "ground_state": {"method": "r²SCAN", "program": "our DFT code", "energy_above_hull_meV_per_atom": 0, "magnetic_order": "none"}, "notes_on_the_results": {"notes": ["Within 1.5 eV of the Fermi level the density of states, per eV and atom and averaged over about 0.1 eV, is highest (1.81) at the lower end of that range. Within 1.5 eV of the Fermi level it is lowest (0.36) at +0.10 eV."]}, "run_times": {"this_property": ["Our DFT code, r²SCAN single point with density of states (22 atoms, 140 k-points, 910-point k-mesh for the density of states): 4.8 min on 16 vCPUs (Intel Xeon)."]}}